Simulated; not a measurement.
{"formula": "Mg2Rh2P", "space_group": "P4/mbm", "property": "plasma frequency and Fermi velocity", "method": {"name": "r²SCAN", "program": "The DFT code and BoltzTraP2 26.3.1", "known_error": "In our tests on 28 metals, its plasma frequencies missed the measured ones by 13% in the median and were mostly too high, most of all in the magnets Fe and FeSn, at 1.7 and 2.6 times the measured."}, "notes": ["BoltzTraP2 interpolated the bands from 2112 irreducible k-points. The sums over the Fermi surface are at 300 K, without spin–orbit coupling. The plasma frequency is Drude's, unscreened. All electrons are taken to have one mean free path λ, which isn't calculated. Correlations that make electrons heavier are left out."], "values": {"plasma_frequency_eV": 4.48, "rms_fermi_velocity_1e5_m_per_s": 5.46, "resistivity_times_mean_free_path_1e-16_ohm_m2": 14.2, "lowest_plasma_frequency_eV": 3.88, "highest_plasma_frequency_eV": 5.49, "resistivity_times_mean_free_path_along_best_axis_1e-16_ohm_m2": 10.9, "resistivity_times_mean_free_path_along_worst_axis_1e-16_ohm_m2": 16.7}, "structure": {"cell": {"a": 6.053, "c": 4.291}, "sites": [["Mg", "4g", 0.1625, 0.6625, 0], ["Rh", "4h", 0.3412, 0.8412, 0.5], ["P", "2b", 0, 0, 0.5]], "relaxed_in": "r²SCAN", "starting_structure": "a calculated one from the Alexandria database"}, "ground_state": {"method": "r²SCAN", "program": "dft", "energy_above_hull_meV_per_atom": 67, "magnetic_order": "none"}, "notes_on_the_results": {"notes": ["The plasma frequency is 3.88 eV in the ab plane and 5.49 along c, with a root mean square of 4.48. On their own k-mesh, these sums have 0.40 states per eV and atom at the Fermi level.", "The resistivity times λ is 16.7 × 10⁻¹⁶ Ω m² in the ab plane and 10.9 along c, with a harmonic mean of 14.2."]}, "run_times": {"this_property": ["r²SCAN single point with band energies (10 atoms, 300 k-points, bands at 60 k-points): 15 s on 4 vCPUs (AMD EPYC).", "r²SCAN single point with band energies, 9 runs (10 atoms, 300 k-points): from 8 s (bands at 135 k-points) to 16 s (bands at 1,056 k-points) on 16 vCPUs (AMD EPYC), summing to 1.8 min.", "BoltzTraP2, band interpolation and Boltzmann transport, 5 runs (10 atoms, 6 bands): from 4 s (60 irreducible k-points) to 37 s (2,112 irreducible k-points) on 4 vCPUs (AMD EPYC), summing to 62 s.", "Together these used 33 vCPU-minutes."]}}